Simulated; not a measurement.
{"formula": "Ho2NBrCl2", "space_group": "C2/m", "property": "band gap", "method": {"name": "HSE06, without phonons or spin–orbit coupling", "program": "our DFT code", "known_error": "In our tests on six semiconductors with 4f electrons in the core, HSE06's gap was narrower than the measured one, mostly an edge of absorption, by 0.35 eV on average and by up to 0.6."}, "notes": ["Real 4f levels can lie within the gap, and absorb light below it.", "Coordinates of k are in the reciprocal axes of the conventional cell.", "The remaining notes are on the crystal's structure and ground state.", "Ho is calculated as trivalent, with its 4f electrons held in the core, so their moment and levels are left out. Its PAW file is pslibrary's, regenerated with an added f projector that was set by agreement with VASP."], "caution": "The crystal's structure or ground state is in some doubt; see the notes after the results.", "structure": {"cell": {"a": 15.809, "b": 3.79, "c": 10.275, "beta": 119.41}, "sites": [["Ho", "4i", 0.0856, 0, 0.4507], ["Ho", "4i", 0.3639, 0, 0.2053], ["N", "4i", 0.0746, 0, 0.6583], ["Br", "4i", 0.4479, 0, 0.7786], ["Cl", "4i", 0.1673, 0, 0.0204], ["Cl", "4i", 0.2799, 0, 0.3909]], "relaxed_in": "r²SCAN+rVV10", "starting_structure": "a calculated one from the Open Quantum Materials Database"}, "values": {"band_gap_eV": 2.85, "gap_type": "indirect", "valence_top_at": "zone-boundary point k = (0.5, 0.5, 0)", "conduction_bottom_at": "zone-boundary point k = (1, 0, 0)", "least_direct_gap_eV": 3.51, "least_direct_gap_at": "zone-boundary point k = (1, 0, 0)"}, "ground_state": {"method": "r²SCAN+rVV10", "program": "our DFT code", "energy_above_hull_meV_per_atom": 3, "band_gap_eV": 2.11, "magnetic_order_without_4f_moments": "none"}, "notes_on_the_results": {"notes": ["The remaining notes are on the crystal's structure and ground state.", "The crystal's strongest bonds, judged by their lengths, formed layers before its relaxation, and now form a three-dimensional network."]}, "run_times": {"this_property": ["Our DFT code, HSE06 single point with band energies (12 atoms, 48 k-points, bands at 3 k-points): 22 min on 16 vCPUs (Intel Xeon)."]}}